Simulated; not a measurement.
{"formula": "YAgCdCl6", "space_group": "P-31c", "property": "effective masses", "method": {"name": "r²SCAN+rVV10 without spin–orbit coupling or phonons, as the bare bands' conductivity masses, averaged over each edge's carriers at 300 K", "program": "The DFT code and BoltzTraP2 26.3.1", "known_error": "In our tests against HSE06 with spin–orbit coupling, r²SCAN's mean masses were 8% off for the electrons of 12 semiconductors and 13% off for the holes of nine, which were mostly too light."}, "notes": ["A carrier's mass is the harmonic mean over directions.", "The distance to the next band is the least at one k-point, among the states within 0.1 eV of the edge.", "Coordinates of k are in the reciprocal axes of the conventional cell.", "The remaining notes are on the crystal's structure and ground state.", "r²SCAN+rVV10 puts Cu's and Ag's filled d levels too high, so such a compound's gap is typically 1 to 2 eV too narrow, and can close."], "structure": {"cell": {"a": 6.66, "c": 11.917}, "sites": [["Ag", "2b", 0, 0, 0], ["Y", "2c", "1/3", "2/3", 0.25], ["Cd", "2d", "2/3", "1/3", 0.25], ["Cl", "12i", -0.0013, 0.345, 0.1256]], "relaxed_in": "r²SCAN+rVV10", "starting_structure": "a calculated one from the Alexandria database"}, "values": {"electron_mass_mₑ": 0.45, "electron_masses_by_direction_mₑ": {"in the ab plane": 0.42, "along c": 0.51}, "electron_density_of_states_mass_mₑ": 0.44, "effective_density_of_conduction_states_at_300_K_per_cm3": 7.2e+18, "conduction_bottom_at": "Γ", "distance_to_the_next_conduction_band_eV": 0.46, "hole_mass_mₑ": 2.7, "hole_masses_by_direction_mₑ": {"in the ab plane": 3.1, "along c": 2.2}, "hole_density_of_states_mass_mₑ": 9.6, "effective_density_of_valence_states_at_300_K_per_cm3": 7.5e+20, "valence_top_at": "near k = (0.52, −0.25, 0.48)", "distance_to_the_next_valence_band_eV": 0.0}, "ground_state": {"method": "r²SCAN+rVV10", "program": "dft", "energy_above_hull_meV_per_atom": 22, "magnetic_order": "none"}, "run_times": {"this_property": ["r²SCAN+rVV10 single point with band energies, 5 runs (18 atoms, 32 k-points): from 9 s (bands at 24 k-points) to 64 s (bands at 320 k-points) on 16 vCPUs, summing to 2.8 min.", "r²SCAN+rVV10 single point with band energies, 2 runs (18 atoms, 32 k-points): 14 s (bands at 1 k-point) and 22 s (bands at 9 k-points) on 4 vCPUs (Intel Xeon).", "BoltzTraP2, band interpolation and Boltzmann transport (18 atoms, 6 bands, 403 irreducible k-points): 17 s on 4 vCPUs (AMD EPYC).", "Together these used 48 vCPU-minutes."]}}